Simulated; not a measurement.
{"formula": "Ca3Ga2P4", "space_group": "Pnnm", "property": "orbital make-up of the electronic states", "method": {"name": "r²SCAN, with Löwdin's projections of the states", "program": "our DFT code", "known_error": "In our tests on 61 crystals, our DFT code and VASP agreed within 0.05 eV on a centre and 1 point on a share nine times in ten, but another choice of orbitals often changes a share by 10 to 60% of itself, and typically moves a centre by 0.1 eV, or by 0.3 for an early metal's d and 0.7 for a metal's p."}, "notes": ["Our DFT code projects the states on free atoms' orbitals, made orthogonal by Löwdin's method, and our own script averages over energy, so counts and shares are approximate.", "A shell's centre is the mean energy of the middle 80% of its filled states, over all its element's atoms, and its marks are the means around their 10% and 90% points. Its count includes its share of the bonds, so a formally empty shell has one too.", "Energies are from the valence-band top, and states are counted down to −17 eV. A shell may have gaps between its marks, so its centre is a mean and needn't be a level. Weight in a distant band can pull a mark far out, and the centre too.", "The shares of the highest filled and the lowest empty state are means over any states that are degenerate with them. Those within 0.3 eV can differ, since a flatter band nearby can outweigh that state.", "The rest of the states lies in shells that aren't named, such as most elements' outer s, or in no orbital, as between the atoms. Most metals' empty p shells aren't projected on, so their neighbours' counts and shares take in part of that weight.", "The empty d shell of Ca is projected on for the shares, and not for the counts.", "The d shell of Ca is wide enough to take in part of the neighbours' states, so its weight in the filled states can be too high."], "structure": {"cell": {"a": 6.474, "b": 15.304, "c": 4.01}, "sites": [["Ca", "2a", 0, 0, 0], ["Ca", "4g", 0.2856, 0.1974, 0], ["Ga", "4g", 0.1304, 0.4148, 0], ["P", "4g", 0.2333, 0.5654, 0], ["P", "4g", 0.2507, 0.836, 0]], "relaxed_in": "r²SCAN", "starting_structure": "a calculated one from the Alexandria database"}, "values": {"filled_shells": {"Ga 4s": {"electrons_per_atom": 1.0, "centre_eV": -7.47, "lower_mark_eV": -11.5, "upper_mark_eV": -4.7}, "Ga 4p": {"electrons_per_atom": 1.9, "centre_eV": null, "lower_mark_eV": null, "upper_mark_eV": -2.0}, "P 3p": {"electrons_per_atom": 4.4, "centre_eV": -2.25, "lower_mark_eV": -4.9, "upper_mark_eV": -0.9}}, "shares_within_0.3_eV_of_the_valence_band_top_percent": {"P 3p": 90, "Ca 3d": 6, "Ga 4p": 1, "the rest": 3}, "shares_within_0.3_eV_of_the_conduction_band_bottom_percent": {"Ca 3d": 35, "Ga 4s": 19, "P 3p": 16, "Ga 4p": 12, "the rest": 17}, "shares_of_the_highest_filled_state_percent": {"P 3p": 96, "Ca 3d": 2, "the rest": 2}, "shares_of_the_lowest_empty_state_percent": {"Ca 3d": 41, "P 3p": 17, "Ga 4s": 17, "Ga 4p": 9, "the rest": 16}}, "ground_state": {"method": "r²SCAN", "program": "our DFT code", "energy_above_hull_meV_per_atom": 0, "magnetic_order": "none"}, "notes_on_the_results": {"notes": ["Part of Ga 4p lies far down, among the s bands, which pull its lower mark down to −10.3 eV, and can pull its centre too, which comes out at −5.13 eV, so neither is given as a value.", "The remaining notes are on the crystal's structure and ground state.", "At its size, the gap in r²SCAN is typically 20 to 40% too narrow, by our tests, and can be under half the real one."]}, "run_times": {"this_property": ["Our DFT code, r²SCAN single point with density of states, 2 runs (18 atoms, 105 k-points, 504-point k-mesh for the density of states): 32 to 42 s each on 16 vCPUs (AMD EPYC).", "Of these, the runs added for the analysis of the shells (methods run: r²SCAN) used 8.5 vCPU-minutes.", "Of these, the runs added for the analysis of the band edges (methods run: r²SCAN) used 11 vCPU-minutes.", "A calculation may also rest on runs that weren't added for it."]}}